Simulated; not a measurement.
{"formula": "Cu2NpIrO8", "space_group": "Cmmm", "property": "relaxed structure and formation energy", "method": {"name": "r²SCAN+U (U = 3 eV on Cu)", "program": "dft", "known_error": "On oxides, oxysalts and halides of mono- and divalent Cu in our tests, each left out of the fit of its elements' energies, it missed measured formation enthalpies by 0.02 eV per atom on average."}, "notes": ["DFT took every step of the relaxation. No distortion of lower symmetry was looked for, except any that an order of spins or orbitals brings, so the crystal may be unstable against one.", "The values with spin–orbit coupling rest on a further run, with no atom moved and the spins started along c. All the others leave it out. With Pa to Cm we haven't tested the coupling's effect on the formation energy against measurement, and it can differ much between functionals and between programs.", "The hull is built from a list of measured and predicted phases of these elements, in the same method. Most of those were relaxed by a learned potential and then loosely by DFT, which in a few left the potential's cell as it was.", "The energies of the metals with a U, and of O₂, F₂ and Cl₂, each have a shift that is fitted to measured formation enthalpies.", "A label such as O1 counts that element's sites, in the structure's order.", "The formation energy is relative to Cu's fitted energy, α-Np, fcc Ir and O₂'s fitted energy.", "Our list of phases has no other structure of this formula, so none was compared.", "A partly filled 5f shell has several states in r²SCAN, and a calculation can end in one that is up to 0.1 eV per atom above the lowest, with another gap and another ranking of the magnetic orders.", "The moments on neptunium are the spins alone, without the orbital moment, which opposes the spin and is usually as large or larger. The real moments on neptunium, and their order, may be quite different, or they may vanish.", "Neptunium has no stable isotope, so this crystal is radioactive.", "Its gap is called direct or indirect in the zone of the magnetic cell, which is twice as large as the crystal's primitive cell and folds its bands. r²SCAN puts the filled 5f levels of neptunium too high and the empty ones too low, so the real gap may be much wider than r²SCAN's, as it was by 1.5 to 2 eV in our tests of three dioxides.", "Its two gaps alone don't show whether spin–orbit coupling has inverted the bands.", "The magnetic orders were compared without spin–orbit coupling, which is strong on Ir, and can change which is lowest.", "r²SCAN+U can choose the wrong magnetic order, or give one to a crystal that really has none.", "Where Cu is beyond divalent, the gap and the moments can be false: r²SCAN with a U gave both to LaCuO₃, whose films are paramagnetic metals (Wang et al., arXiv:2504.07369, 2025)."], "caution": "Some of these results are doubtful; see the notes after them.", "values": {"formation_energy_eV_per_atom": -1.521, "energy_above_hull_meV_per_atom": 52, "band_gap_eV": 0.16, "gap_is_direct": false, "least_direct_gap_eV": 0.19, "density_g_per_cm3": 8.0, "volume_Å3_per_atom": 11.83, "magnetic_order": "antiferromagnetic", "kind_of_order_is_decided_in_this_method": true, "net_moment_μB_per_formula_unit": 0.0, "formation_energy_with_spin_orbit_eV_per_atom": -1.55, "band_gap_with_spin_orbit_eV": 0.08, "dimensions_of_bonding": 3, "is_polar": false, "nearest_neighbours_Å": {"Ir–O": 1.91, "Cu–O": 1.97, "Np–O": 1.98}, "neighbours": {"Cu": "6 O (2 at 1.97, 2 at 1.99 and 2 at 2.32 Å) [CuO₆ octahedron, uneven bonds, angles 75 to 102°]", "Np": "6 O (2 at 1.98 and 4 at 2.09 Å) [NpO₆ octahedron, angles 77 to 103°]", "Ir": "6 O (2 at 1.91 and 4 at 1.94 Å) [IrO₆ octahedron, angles 84 to 96°]", "O1": "1 Np at 1.98 Å and 2 Cu at 1.99 Å", "O2": "1 Ir at 1.91 Å and 2 Cu at 1.97 Å", "O3": "1 Ir at 1.94 Å, 1 Np at 2.09 Å and 1 Cu at 2.32 Å"}, "shortest_distances_of_other_pairs_Å": {"Cu–Cu": 2.99, "Np–Ir": 3.07, "Cu–Ir": 3.52, "Cu–Np": 3.56}, "lowest_mixture_of_other_formulas": [{"formula": "CuNpO4", "space_group": "P2_1/c", "share_of_atoms": 0.5, "formation_energy_eV_per_atom": -2.336, "structure_is_from": "Alexandria"}, {"formula": "CuIr2O6", "space_group": "P4_2/mnm", "share_of_atoms": 0.375, "formation_energy_eV_per_atom": -0.901, "structure_is_by_analogy": true}, {"formula": "CuO", "space_group": "C2/c", "share_of_atoms": 0.083, "formation_energy_eV_per_atom": -0.813, "structure_is_from": "the Materials Project"}, {"formula": "O2", "share_of_atoms": 0.042}], "energy_above_that_mixture_meV_per_atom": 52, "lower_form_from_a_second_start": {"space_group": "P-1", "cell": {"a": 4.583, "b": 4.624, "c": 6.458, "alpha": 86.54, "beta": 87.42, "gamma": 89.66}, "sites": [["Cu", "2i", 0.5, 0.4976, 0.2673], ["Np", "1a", 0, 0, 0], ["Ir", "1b", 0, 0, 0.5], ["O", "2i", 0.2107, 0.8059, 0.7308], ["O", "2i", 0.2158, 0.8093, 0.267], ["O", "2i", 0.2639, 0.2933, 0.4859], ["O", "2i", 0.2841, 0.299, 0.9765]]}}, "structure": {"cell": {"a": 6.376, "b": 7.243, "c": 6.149}, "sites": [["Cu", "4k", 0, 0, 0.257], ["Np", "2b", 0.5, 0, 0], ["Ir", "2c", 0.5, 0, 0.5], ["O", "4g", 0.1896, 0, 0], ["O", "4h", 0.2008, 0, 0.5], ["O", "8n", 0, 0.3209, 0.2656]], "relaxed_in": "r²SCAN+U (U = 3 eV on Cu)", "before_relaxation": {"source": "a calculated one from the Alexandria database", "space_group": "Cmmm", "cell": {"a": 6.419, "b": 7.373, "c": 6.144}, "sites": [["Cu", "4k", 0, 0, 0.257], ["Np", "2b", 0.5, 0, 0], ["Ir", "2c", 0.5, 0, 0.5], ["O", "4g", 0.1876, 0, 0], ["O", "4h", 0.2003, 0, 0.5], ["O", "8n", 0, 0.3196, 0.2551]]}}, "notes_on_the_results": {"notes": ["Through its 6 O, Cu shares edges with 2 Cu, and corners with 4 Np and 4 Ir. Through its 6 O, Np shares edges with 2 Ir, and corners with 8 Cu. Through its 6 O, Ir shares edges with 2 Np, and corners with 8 Cu.", "Started from a learned potential's guess instead, DFT relaxes the crystal into another form, with space group P-1 and 11.37 Å³ per atom, which is 9 meV per atom lower, and which the energy above the hull doesn't count. That form is antiferromagnetic, with moments of up to 0.94 μB within atomic spheres.", "Neighbours in that form: Cu has 6 O at 1.92 to 2.40 Å [CuO₆ octahedron, uneven bonds, angles 77 to 98°]. Np has 6 O (2 at 1.90, 2 at 2.17 and 2 at 2.19 Å, the nearest two 180° apart) [NpO₆ octahedron, uneven bonds, angles 75 to 105°]. Ir has 6 O (2 at 1.82, 2 at 1.98 and 2 at 2.01 Å) [IrO₆ octahedron, uneven bonds, angles 83 to 97°]. O1 and O2 have 1 Cu at 1.92 to 1.94 Å, 1 Ir at 1.98 to 2.01 Å and 1 Np at 2.17 to 2.19 Å. O3 has 1 Ir at 1.82 Å and 2 Cu at 1.94 and 2.24 Å. O4 has 1 Np at 1.90 Å and 2 Cu at 2.01 and 2.40 Å. The shortest Cu–Cu distance is 3.01 Å, Np–Ir 3.23 Å, Cu–Ir 3.48 Å and Cu–Np 3.58 Å.", "The other values and the later notes are of the crystal, and not of that form.", "Occupations of the d shells' natural orbitals, out of 1 for each spin, with U = 3 eV on Cu: Cu, majority 0.99 × 3, 0.98, 0.97 and minority 1.00 × 2, 0.99, 0.96, 0.34.", "The electrons with a U may settle in several states, and this is the lowest that a search found in this cell."]}, "run_times": {"relaxation_and_ground_state": ["The learned potential PET-OMat, first guess at the structure, which DFT may not use (12 atoms): 10 s on 4 vCPUs (Intel Xeon).", "r²SCAN+U single point, 31 runs: from 24 s (24 atoms, 3×3×3 k-mesh, spin-polarised, light settings) to 88 s (12 atoms, 72 k-points, spin-polarised) on 4 vCPUs, summing to 27 min.", "r²SCAN+U single point, 121 runs (spin-polarised): from 14 s (24 atoms, 80 k-points, light settings) to 9.4 min (24 atoms, 336 k-points) on 16 vCPUs, summing to 3.0 h.", "r²SCAN+U search for the lowest filling of the orbitals, 5 runs (spin-polarised, light settings): from 16 s (24 atoms, 8 k-points) to 2.9 min (12 atoms, 32 k-points) on 4 vCPUs (Intel Xeon), summing to 5.4 min.", "r²SCAN+U relaxation, 21 runs (spin-polarised): from 49 s (12 atoms, 108 k-points, 6 steps) to 32 min (24 atoms, 128 k-points, 17 steps) on 16 vCPUs, summing to 2.4 h.", "r²SCAN+U single point with band energies, 4 runs (24 atoms, spin-polarised): from 31 s (48 k-points, bands at 12 k-points) to 75 s (150 k-points, bands at 115 k-points) on 16 vCPUs (Intel Xeon), summing to 3.0 min.", "r²SCAN+U+SOC single point with band energies, 2 runs (24 atoms, 48 k-points): 4.0 min (bands at 12 k-points) and 22 min (with a search for the band edges over many further k-points) on 16 vCPUs (Intel Xeon).", "Together these used 96 vCPU-hours."]}}